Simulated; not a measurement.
{"formula": "Mg2Ga6Al", "space_group": "Amm2", "property": "Bader charges", "method": {"name": "r²SCAN, with Bader's analysis of the density", "program": "our DFT code", "known_error": "In our tests on over 100 crystals, our DFT code's and VASP's mean charges of an element differed by 0.01 e in the median, and by about 0.3 e at most, in perchlorates, where our DFT code's match a calculation with all the electrons."}, "notes": ["Sites are numbered by element in the order of the structure's list, and are given only where an element's atoms differ by 0.05 e or more.", "A Bader charge is not an oxidation state: in a salt it's usually smaller, and in an alloy it also counts how the atoms share the space.", "Our own script averages the atoms' charges, and gives any maximum of the density on a bond between two like atoms of a non-metal or metalloid to those atoms.", "Electrons between the atoms, as in an electride, count as an atom's unless the density has a maximum there."], "values": {"mean_charges_e": {"Mg": 1.52, "Ga": -0.57, "Al": 0.39}, "charges_of_unlike_sites_e": {"Ga1": -0.01, "Ga2": -1.08, "Ga3": -0.61, "Ga4": -0.56}, "mean_basin_volumes_Å3": {"Mg": 6.7, "Ga": 22.2, "Al": 17.3}}, "structure": {"cell": {"a": 3.098, "b": 13.974, "c": 7.572}, "sites": [["Mg", "4d", 0, 0.1539, 0], ["Ga", "2a", 0, 0, 0.4214], ["Ga", "2b", 0.5, 0, 0.1396], ["Ga", "4d", 0, 0.1495, 0.63], ["Ga", "4e", 0.5, 0.1967, 0.3187], ["Al", "2b", 0.5, 0, 0.7763]], "relaxed_in": "r²SCAN", "starting_structure": "a calculated one from the Alexandria database"}, "ground_state": {"method": "r²SCAN", "program": "our DFT code", "energy_above_hull_meV_per_atom": 145, "magnetic_order": "none"}, "run_times": {"this_property": ["Our DFT code, r²SCAN single point with Bader charges (9 atoms, 540 k-points): 33 s on 4 vCPUs (AMD EPYC)."]}}